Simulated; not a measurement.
{"formula": "PtPb3Bi", "space_group": "P4_2/mnm", "property": "electric field gradients and quadrupole couplings", "method": {"name": "r²SCAN+rVV10", "program": "dft", "known_error": "These runs use's own PAW data, which differ from the ground state's."}, "notes": ["Spin–orbit coupling is left out, which can move the gradients at and beside Pt, Pb and Bi. In our tests it moved some heavy elements' by next to nothing, and Bi's in Bi₂Se₃ by over half.", "We haven't compared a gradient at Pt, Pb1 and Pb2 with measurement, so the known error doesn't cover it."], "caution": "Some of these results are doubtful; see the notes after them.", "structure": {"cell": {"a": 11.44, "c": 4.132}, "sites": [["Pt", "4f", 0.0867, 0.0867, 0], ["Pb", "4f", 0.3971, 0.3971, 0], ["Pb", "8i", 0.0034, 0.3302, 0], ["Bi", "4g", 0.2949, 0.7051, 0]], "relaxed_in": "r²SCAN+rVV10", "starting_structure": "a calculated one from the Materials Project"}, "values": {"sites": {"Pt": {"Vzz_1e21_V_per_m2": -13.0, "asymmetry": 0.57}, "Pb1": {"Vzz_1e21_V_per_m2": 17.7, "asymmetry": 0.02}, "Pb2": {"Vzz_1e21_V_per_m2": -14.5, "asymmetry": 0.05}, "Bi": {"Vzz_1e21_V_per_m2": 7.57, "asymmetry": 0.26, "Vzz_axis": "at right angles to c", "isotope": "209Bi", "quadrupole_coupling_size_MHz": 77.2, "highest_NQR_line_MHz": 12.8}}}, "ground_state": {"method": "r²SCAN+rVV10", "program": "dft", "energy_above_hull_meV_per_atom": 4, "magnetic_order": "none"}, "notes_on_the_results": {"notes": ["The gradients are for atoms at rest. Vzz is the tensor's principal value of largest size. A coupling is the size of eQVzz/h, for the isotope's tabulated quadrupole moment Q (Stone, IAEA, INDC(NDS)-0833, 2021, and for Bi arXiv:2503.19488). A site's number counts its element's sites in the structure's order.", "At Bi, a coarser mesh of k-points changes the gradient by 14%.", "By Löwdin's projections in the DFT code, Bi's p orbital along the axis of Vzz holds 0.98 electrons, and the two across it 1.04 each on average. These counts move charge from anions to cations, so they compare only between sites with like neighbours, and to about 0.03 electron. In our tests an imbalance of under 0.2 electron followed the gradient poorly.", "The gradient at Pt is what is left of large parts that cancel.", "At Pt, Pb1 and Pb2, a coarser mesh of k-points may change the gradient by up to a quarter, or by 0.04 × 10²¹ V/m² where it is small."]}, "run_times": {"this_property": ["r²SCAN+rVV10 single point with electric field gradients (20 atoms, 352 k-points): 3.2 min on 4 vCPUs (Intel Xeon).", "r²SCAN+rVV10 single point with electric field gradients on a coarser k-mesh as a check (20 atoms, 162 k-points): 2.2 min on 4 vCPUs (Intel Xeon).", "r²SCAN+rVV10 single point (20 atoms, 162 k-points): 33 s on 16 vCPUs (AMD EPYC).", "Together these used 30 vCPU-minutes."]}}